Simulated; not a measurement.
{"formula": "Li2SrGeS4", "space_group": "I-42m", "property": "point defect", "of": {"defect": "Mg on Li's site"}, "method": {"name": "r²SCAN supercell at one k-point, searched from several starting structures in PBEsol, corrected for its size, and set against HSE06's band edges", "program": "VASP 6.6.1, with our DFT code for the band edges and the permittivity, and pydefect 0.10.1 for the correction"}, "notes": ["Charges from +1 to −1 were calculated, in a supercell of 48 atoms whose images lie 10.2 Å apart. There, at one mean-value k-point, away from Γ, VASP relaxed twelve defect structures with PBEsol, and then, with r²SCAN, the best at each charge that the defect held. A relaxation stops, often at its first step in the second functional, once it is predicted to gain under 4 meV more in the first or 8 meV in the second, and that gain is counted. One that runs out of steps may have up to 50 meV left. The size correction (after Kumagai and Oba) uses a static permittivity of 8.7 to 9.9 by axis.", "The remaining notes are on the crystal's structure and ground state.", "The gap in r²SCAN is typically 20 to 30% too narrow, by our tests."], "caution": "Some of these results are doubtful; see the notes after them.", "structure": {"cell": {"a": 6.56, "c": 7.822}, "sites": [["Li", "4d", 0, 0.5, 0.25], ["Sr", "2a", 0, 0, 0], ["Ge", "2b", 0, 0, 0.5], ["S", "8i", 0.1959, 0.1959, 0.3379]], "relaxed_in": "r²SCAN", "starting_structure": "a measured one from the Crystallography Open Database"}, "values": {"host_band_gap_eV": 3.25, "stable_charges": [1, 0], "further_charges_may_be_stable": true, "transition_levels": [{"charges": "+1/0", "above_valence_band_eV": null, "below_conduction_band_eV": null}], "formation_energy_with_fermi_level_at_valence_band_top_eV": {"+1": -1.24, "0": null, "-1": 5.0}, "formation_energy_with_fermi_level_in_mid_gap_eV": 0.38, "growth_for_these_energies": {"favours_the_defect": "most", "chemical_potentials_from_elements_at_0_K_eV": {"Mg": -2.56, "Li": -2.09}, "in_equilibrium_with": ["elemental Ge", "solid Sr₂GeS₄ from the Materials Project", "solid MgS from the Materials Project"]}, "unpaired_electrons": {"+1": 0, "0": 1}}, "ground_state": {"method": "r²SCAN", "program": "our DFT code", "energy_above_hull_meV_per_atom": 0, "magnetic_order": "none"}, "notes_on_the_results": {"notes": ["Aligned by the mean electrostatic potential, HSE06's valence-band top lies 0.44 eV below r²SCAN's, and its conduction-band bottom 0.23 eV above r²SCAN's, whose gap is 2.58 eV with the supercell's settings. Unless it is said below, a deep level stays put while those edges move, so its depth changes by that edge's shift.", "It isn't known whether the defect can turn negative.", "At a charge of +1, it has 4 S at 2.47 Å, where Li had 4 S at 2.47 Å. At a charge of 0 the defect has the localised electron. 33% of its orbital is on one Ge, with 54% in all on four S nearby. The Ge's 4 bonds to S, of 2.21 to 2.25 Å, lengthen by between 0.12 and 0.15 Å.", "At a charge of −1 it or the atoms near it can rearrange, but the best such structure that was found misses being stable by 0.16 eV where it comes nearest: it has 5 S at 2.42 to 2.82 Å, where Li had 4 S at 2.47 Å, and lies 0.6 Å off the site, and one S atom has moved 1.1 Å away from the defect's site.", "The following capture's numbers are only for information, and aren't settled, since the energy of one of its two charges isn't. At a charge of 0 the defect can capture a hole from the valence-band top, which frees 2.83 eV. The atoms then move, by 2.2 amu^½ Å in mass-weighted distance, and give 0.77 eV to phonons, so the emission peaks at 2.06 eV. Of that relaxation, 0.19 eV is the correction for the cell's size, mostly for the ions' polarisation beyond it. The motion and its forces are only those within the cell. By the forces that set off that motion, the phonons' mean energy is 39 meV, and so the Huang–Rhys factor is 20. That makes the band 0.41 eV wide at half its height in the cold, and 0.51 eV at 300 K. The two states' parabolas cross 1.4 eV up, which is the classical barrier to capture without light. Any error in HSE06's gap passes into these energies.", "At a charge of −1 the extra electrons spread widely from each of the search's usual starting structures that settled in PBEsol, whose conduction band lies too low. So four distorted starting structures were relaxed again at a k-point where that band lies 0.48 eV higher. The lowest structure that kept those electrons localised was relaxed in r²SCAN at the usual k-point, and kept them there too.", "At a charge of 0 the electron is loosely trapped. In our tests such ones came out up to 1.1 eV deeper than in HSE06, so that charge's energy and levels aren't settled.", "These numbers aren't settled, and are only for information. With the Fermi level at the valence-band top, the formation energy came out at 1.59 eV at a charge of 0. A localised carrier's energy is from an orbital of the distorted cell without it, and moves with its band edge from r²SCAN to HSE06. Counted from the valence-band top, the runs put the level (+1/0) at 2.83 eV.", "With the Fermi level less than 1.24 eV above the valence-band top its energy is below zero, so it would form until it had pushed the Fermi level back.", "Only the nearest neighbours are listed, so longer bonds may be left out. HSE06 often makes so wide a gap too narrow, by a few tenths of an eV or, in the widest, by over 2 eV, so levels may lie further from one edge or both than is given, and one just inside the true gap may be missed. The edges' error also passes into the formation energies of charged states, and of those with a shallow or localised carrier."], "on_the_method": {"known_error": "Twenty donors' levels were 0.15 eV from measured ones on average, but the seven deeper than 0.1 eV were 0.4 off and the worst 1.4; formation energies were 0.5 eV off for Schottky and Frenkel pairs, nearly all in halides, and a like calculation of neutral oxygen vacancies was 0.8 eV off."}}, "run_times": {"this_property": ["Our DFT code, r²SCAN single point (8 atoms, 75 k-points): 6 s on 4 vCPUs (Intel Xeon).", "Our DFT code, HSE06 single point with band energies (8 atoms, 75 k-points, bands at 3 k-points): 24 s on 16 vCPUs (AMD EPYC).", "Our DFT code, r²SCAN single point with band energies (8 atoms, 5×5×5 k-mesh, bands at 4 k-points): 5 s on 4 vCPUs (Intel Xeon).", "Our DFT code, r²SCAN DFPT Γ-point phonons, permittivity and Born charges with their ground state (8 atoms, 5×5×5 k-mesh, further k-points of its own for the field's response): 18 s on 16 vCPUs (AMD EPYC).", "pydefect, finite-size charge corrections, 15 runs: 1 to 3 s each on 4 vCPUs (AMD EPYC), summing to 32 s.", "Its runs, timed or not, include those on the perfect crystal, and any on an element, but not those behind its hull of competing phases."]}}